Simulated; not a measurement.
{"formula": "TaTeSe", "space_group": "P2_1/m", "property": "one free layer's structure and bands, and the energy to peel it off the crystal", "method": {"name": "r²SCAN+rVV10", "program": "dft", "known_error": "In our tests its exfoliation energies lay within the wide scatter of measurements for three crystals and 35% under the one measurement for a fourth, and of gapless layers only graphene has been compared, whose work function it put 0.3 eV too low."}, "notes": ["The layer's values leave out spin–orbit coupling.", "The shortest contact between the crystal's layers is Te–Se.", "The layer was relaxed with about 14 Å of vacuum between its images, keeping its symmetry, and wasn't tested for distortions or unstable vibrations. Its cell is converged to about 0.3% by its stress, with any steps made between relaxations in fixed cells.", "The space group and the ground state are the bulk crystal's, as are the sizes of the errors in the later notes, though their warnings about the method hold for the layer too."], "caution": "Some of these results are doubtful; see the notes after them.", "values": {"exfoliation_energy_meV_per_Å2": 22.4, "exfoliation_energy_meV_per_atom": 84, "exfoliation_energy_from_a_better_stacking_meV_per_Å2": 23.5, "layer_band_gap_eV": 0.0, "layer_states_at_fermi_level_per_eV_per_atom": 0.66, "layer_work_function_eV": 4.58, "layer_magnetic_order": "none", "layer_thickness_between_outermost_nuclei_Å": 3.65, "layer_strain_when_freed_percent": {"least": -0.3, "greatest": 0.3}, "layer_spacing_in_the_crystal_Å": 6.71, "shortest_contact_between_layers_Å": 3.79}, "structure": {"free_layer": {"layer_group_in_its_standard_setting": "p2_1/m11", "cell": {"a": 3.608, "b": 6.201, "gamma": 90.0}, "columns": ["element", "x", "y", "height_Å"], "atoms": [["Ta", 0.25, 0.7641, -0.001], ["Ta", 0.75, 0.2358, 0.001], ["Te", 0.25, 0.4176, -1.823], ["Te", 0.75, 0.5824, 1.823], ["Se", 0.75, 0.912, -1.604], ["Se", 0.25, 0.088, 1.604]], "relaxed_in": "r²SCAN+rVV10"}, "bulk_crystal": {"cell": {"a": 6.218, "b": 3.598, "c": 6.709, "beta": 91.34}, "sites": [["Ta", "2e", 0.2332, 0.25, 0.0032], ["Te", "2e", 0.5903, 0.25, 0.2676], ["Se", "2e", 0.9085, 0.25, 0.7565]], "relaxed_in": "r²SCAN+rVV10", "starting_structure": "a calculated one from the Alexandria database"}}, "ground_state": {"method": "r²SCAN+rVV10", "program": "dft", "energy_above_hull_meV_per_atom": 47, "magnetic_order": "none"}, "notes_on_the_results": {"notes": ["By an estimate from runs of rigid layers, the crystal would gain 1.1 meV/Å² by sliding its layers to another stacking."]}, "run_times": {"this_property": ["r²SCAN+rVV10 single point, 11 runs (6 atoms): from 12 s (144 k-points, spin-polarised, cell with vacuum) to 26 s (1,440 k-points) on 16 vCPUs (AMD EPYC), summing to 3.4 min.", "r²SCAN+rVV10 single point, 2 runs (6 atoms, cell with vacuum): 13 s (144 k-points) and 16 s (135 k-points) on 4 vCPUs (AMD EPYC).", "r²SCAN+rVV10 relaxation in a fixed cell, 4 runs (6 atoms, 144 k-points, cell with vacuum): from 13 s (5 steps) to 20 s (6 steps) on 16 vCPUs (AMD EPYC), summing to 64 s.", "r²SCAN+rVV10 single point with band energies (6 atoms, 135 k-points, bands at 176 k-points, cell with vacuum): 11 s on 16 vCPUs (AMD EPYC).", "Together these used 76 vCPU-minutes."]}}